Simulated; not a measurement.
{"formula": "AgInO2", "space_group": "R-3m", "property": "barrier to an ion's migration", "of": {"ion": "Ag", "charge": 1, "mechanism": "vacancy", "path": "the easiest"}, "method": {"name": "HSE06 in a supercell, on paths from nudged elastic bands in the learned potential PET-MAD", "program": "The DFT code, with UPET 0.3.1 and ASE 3.30 for the paths", "known_error": "In our tests on 21 barriers of charged defects in insulators, nearly all of them vacancies, HSE06 missed the measured one by 0.16 eV on average and was too low in 17, where r²SCAN missed by 0.13 eV."}, "notes": ["The barrier is the least energy, above the lowest form of one isolated vacancy, at which the hops that were found join into an endless path. The energy to make the vacancy, its binding to other defects, and zero-point motion are left out.", "The supercell has 64 atoms and repeats every 9.9 Å, with the crystal's lattice held. The vacancy is made by removing Ag⁺, against a uniform background charge, so no polaron goes with it. The lattice is r²SCAN's, and HSE06's own could give another barrier. The potential has no notion of charge, so its own energies may be those of another charge.", "The potential's own values and the size corrections come from structures that the learned potential PET-MAD relaxed and DFT didn't. The potential was trained on r²SCAN, and has no notion of charge.", "Each energy has its own size correction, for the strain between the defect and its periodic copies, which the potential finds in a cell of 256 atoms.", "HSE06 samples the supercell's whole zone with a mesh of 4 k-points.", "The search follows a limited number of forms and hops, and can miss a lower path.", "Fixed settings of the search for hops, unless a run says otherwise: BFGS relaxes the defect's forms to 0.015 eV/Å or for 150 steps, whichever comes first. A band starts with 5 to 9 images between its ends, and has springs of 1 eV/Å² and the improved tangent. FIRE moves it to 0.3 eV/Å or for 25 steps, and then, with its top image climbing and looser limits for the others, to 0.04 eV/Å or for 80 steps. A band that passes a resting place is split there. A top image that hasn't settled is then moved on its own, by BFGS. A hop is given up if its ends relax to other places, if over 0.12 eV/Å is left on its top image, or if an atom jumps over 2.2 Å between images. In a larger cell BFGS relaxes each form and saddle to 0.01 eV/Å or for 110 steps, with a saddle kept from moving along its band. Any band still running 120 minutes into the search is stopped, and so is any relaxation at 180 minutes.", "Fixed settings of DFT's correction of a hop: it takes up to 10 quasi-Newton steps, which start from the potential's force constants and move no atom over 0.2 Å. They end once the next is predicted to change the energy by under 0.02 eV, or 0.06 after the last that is allowed, and that change is added. A saddle whose first forces reach 0.15 eV/Å (rms) is also tested by a step off it, if any step is left. HSE06 takes its own such steps after the semilocal functional's, from that one's geometry and force constants wherever it has settled the cell.", "The remaining notes are on the crystal's structure and ground state.", "r²SCAN puts Cu's and Ag's filled d levels too high, so such a compound's gap is typically 0.8 to 1.5 eV too narrow, and can close."], "structure": {"cell": {"a": 3.284, "c": 18.951}, "sites": [["Ag", "3a", 0, 0, 0], ["In", "3b", 0, 0, 0.5], ["O", "6c", 0, 0, 0.11]], "relaxed_in": "r²SCAN", "starting_structure": "a measured one from the Crystallography Open Database"}, "values": {"barrier_eV": 0.52, "path_crosses_the_crystal": "in the ab plane", "hops_calculated_in_DFT": [{"between": "two Ag sites", "length_Å": 3.28, "direction": "along a", "saddle_above_the_lowest_form_eV": 0.52}], "neighbours_of_the_moving_ion": {"at_the_limiting_saddle": "4 O at 2.60 Å and 2 In at 3.30 Å", "nearest_other_atom_there": "Ag at 2.93 Å", "nearest_O_there_had_they_not_moved": "2.65 Å", "nearest_O_when_it_is_on_its_lattice_site": "2 at 2.08 Å"}, "size_correction_in_the_barrier_eV": -0.01, "by_the_learned_potential_alone": {"barrier_eV": 0.38, "energies_along_the_limiting_hop_without_size_correction_eV": [0.0, 0.11, 0.29, 0.37, 0.39, 0.37, 0.29, 0.11, 0.0], "limiting_hop_bows_by_Å": 0.0}}, "ground_state": {"method": "r²SCAN", "program": "dft", "energy_above_hull_meV_per_atom": 0, "magnetic_order": "none"}, "notes_on_the_results": {"notes": ["For comparison, r²SCAN by the DFT code puts the limiting saddle 0.46 eV above the same form of the vacancy, with the same correction for the cell's size, where HSE06 has 0.52. The semilocal functional's forces were already small for the vacancy and the saddle, which it left as the potential had relaxed them.", "On the vacancy as the potential had relaxed it, HSE06 found forces of 0.08 eV/Å (rms), and took 1 step, which moved atoms by up to 0.07 Å. On the saddle as the potential had relaxed it, HSE06 found forces of 0.10 eV/Å (rms), and took 1 step, which moved atoms by up to 0.06 Å.", "In the supercell the potential has 0.39 eV for the saddle that limits its own easiest path, and on the same structures, with no atom moved, a second potential, PET-OMat, has 0.38 eV."]}, "run_times": {"this_property": ["HSE06 single point, 5 runs: from 6 s (4 atoms, 196 k-points) to 51 s (63 atoms, 4 k-points, charged cell) on 16 vCPUs (AMD EPYC), summing to 2.8 min.", "r²SCAN single point, 3 runs: from 4 s (4 atoms, 196 k-points) to 31 s (63 atoms, 4 k-points, charged cell) on 4 vCPUs (AMD EPYC), summing to 60 s.", "The learned potential PET-MAD, relaxations and nudged elastic bands for a vacancy's hops (63 atoms, at least 1 path, minima and saddles relaxed again with 255 atoms): 48 s on 16 vCPUs (Intel Xeon).", "The learned potential PET-MAD, finite-difference Hessian to precondition DFT's steps, 2 runs (63 atoms): 35 to 38 s each on 4 vCPUs (Intel Xeon).", "Together these used 67 vCPU-minutes."]}}